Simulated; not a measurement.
{"material": "amorphous SiO₂/largely crystalline HfO₂ with an oxide layer of 50% La and 50% Na", "family": "dipole layers between amorphous silica and largely crystalline hafnia", "design": {"dopant": "Na", "codopant": "La", "share": 50}, "added_cations_1e14_per_cm2": {"La": 3.63, "Na": 3.63}, "method": "Learned potentials made this structure. NEP89 quenched the two films, and PET-MAD relaxed them, and then, with every mass set to 25 u, melted the middle of the stack at 5000 K, held it at 3200 K for 4.5 ps, cooled it to 1400 K in 9 ps and then to 100 K, and relaxed it. r²SCAN at 500 eV (PAW, Γ point, dipole correction) then relaxed it for up to 12 steps, towards 0.12 eV/Å. Atoms tagged 0 stayed where the potentials put them, and those tagged 2 moved as one body. The undoped stacks' and crystalline oxides' values were calculated beforehand in the DFT code, with the same PAW files. A threshold shift is the vacuum step of a blank, which is the same stack with a layer of HfO₂, less this stack's.", "check_against_measurements": "This method missed its check: for six elements, differences between mean shifts were 0.32 V off, where 0.25 was allowed and predicting no change gives 0.44. That supports a large change's direction, and not its size. The other quantities are unchecked. No measured shift was compared for Na.", "limits": "There is no silicon channel, gate metal or fixed charge, and the layer was put at the interface by hand. The potentials have no explicit long-range electrostatics. PET-MAD's energies favour large dipoles more than r²SCAN's do, so it probably exaggerates differences between layers. The slab's free faces can set its gap. The melt's height is fixed by an assumed volume for each oxide, which the added thickness mostly repeats.", "note": "This is one small glass. Its step scatters from glass to glass by 0.6 to 1.2 V, depending on the layer, so only the mean of many is a prediction. A state's shares are as the DFT code divides it among the atoms, and another division would give other shares.", "zero_of_the_shifts": "The blank only adds HfO₂ to HfO₂, which should shift nothing, yet its vacuum step lies 0.26 ± 0.05 V from that of the stack with no layer, for an unknown cause. So the zero of these shifts is unsure by about that much, and those from the blank were mostly more negative than the measured ones.", "threshold_shift_of_all_cells_V": {"mean": -1.167, "standard_error": 0.083, "cells": 125, "mean_from_the_stack_with_no_layer": -0.897}, "r2SCAN": {"vacuum_step_hafnia_less_silica_eV": -0.797, "slab_gap_eV": 4.058, "highest_filled_state_shares": {"O": 0.91, "Si": 0.0, "Hf": 0.04, "La": 0.05, "Na": 0.0}, "lowest_empty_state_shares": {"O": 0.58, "Si": 0.2, "Hf": 0.06, "La": 0.1, "Na": 0.07}, "threshold_shift_V": 0.063, "largest_force_left_eV_per_angstrom": 0.356, "dopants": {"La": {"effective_coordination_number": 5.31, "oxygen_bond_angstrom": 2.41, "share_of_its_oxygens_on_Si": 0.53, "share_of_its_oxygens_on_Hf": 0.47}, "Na": {"effective_coordination_number": 4.57, "oxygen_bond_angstrom": 2.361, "share_of_its_oxygens_on_Si": 0.71, "share_of_its_oxygens_on_Hf": 0.35}}, "Si_O_Si_bridges": 42, "oxygens_on_one_Si": 12, "O_O_bonds": 0}, "structure_from_the_learned_potentials": {"cell_angstrom": [10.5, 10.5, 29.0], "elements": "O O Si O O O O O O O Si O O O Si Si O O Si Si O O Si Si O O Si O Si Si O Si Si Si Si Si O Si Si O Si O Si O O O O O Si O O O O O O Si O O O O O O O Si O O Si O O O O O O Hf Hf Hf O O O Hf O O O O O Hf O O O Hf Hf Hf O O O Hf O O O O O Hf O O O O O O O Hf O O O O Hf O Hf O O Hf Hf O O O Hf O O O O O Hf O Hf Hf Hf Hf O Hf O O O Hf O Hf La O O Na Na La O La O La O O O O Na Na", "tags": "1010001011010010111101101000001110001111111110101111000010000010000101112211222121112211111212222121121221212212111112122111222222211112111222211111111111111111", "positions_angstrom": [[8.68, 8.886, 10.178], [10.096, 2.97, 6.213], [1.318, 9.665, 11.295], [10.276, 7.886, 8.336], [8.275, 9.634, 7.692], [0.673, 5.413, 7.454], [7.626, 5.174, 13.279], [6.567, 9.819, 5.548], [1.258, 6.304, 9.908], [0.817, 0.341, 12.294], [7.968, 6.648, 6.562], [4.78, 6.043, 13.435], [10.433, 0.871, 7.757], [6.603, 4.826, 8.554], [4.937, 6.826, 12.032], [10.237, 1.318, 6.202], [10.418, 2.68, 12.192], [0.282, 3.409, 15.285], [6.13, 1.819, 10.798], [2.332, 5.559, 10.904], [8.426, 7.992, 5.706], [2.64, 2.227, 11.577], [1.285, 1.913, 12.405], [3.906, 7.888, 8.112], [3.655, 6.52, 11.081], [9.047, 0.356, 5.578], [1.273, 0.52, 8.588], [5.052, 3.951, 6.732], [8.095, 9.594, 6.08], [8.754, 8.41, 8.644], [5.379, 0.286, 10.67], [4.452, 9.441, 10.865], [3.246, 2.69, 10.026], [2.573, 0.771, 6.048], [4.541, 2.48, 7.183], [5.128, 10.182, 6.213], [2.923, 9.684, 11.398], [0.308, 0.125, 17.025], [9.226, 8.287, 11.642], [8.499, 9.069, 12.781], [7.708, 5.701, 11.764], [1.996, 2.082, 13.896], [1.268, 2.14, 15.38], [2.833, 4.261, 10.051], [1.926, 5.174, 12.443], [2.347, 10.496, 7.484], [4.869, 2.822, 11.077], [4.578, 6.407, 7.963], [7.812, 3.872, 9.254], [7.158, 2.363, 9.521], [5.104, 8.495, 12.04], [8.079, 4.467, 10.735], [7.896, 7.128, 8.131], [5.435, 1.147, 6.895], [3.135, 2.264, 6.387], [9.962, 4.317, 7.175], [7.162, 1.733, 12.019], [4.354, 2.448, 8.789], [2.32, 7.533, 7.873], [6.473, 6.124, 6.204], [8.878, 5.3, 6.452], [1.109, 0.936, 5.368], [4.267, 8.619, 9.506], [0.96, 6.769, 8.348], [9.624, 3.639, 8.622], [4.681, 8.892, 7.098], [5.628, 5.337, 7.355], [1.952, 1.822, 9.29], [3.78, 10.468, 5.289], [8.976, 6.692, 11.599], [2.427, 2.019, 16.505], [0.397, 8.412, 11.729], [5.687, 5.682, 21.701], [6.942, 2.18, 23.282], [8.36, 4.317, 18.191], [5.905, 2.321, 19.6], [8.41, 5.684, 21.887], [5.687, 2.18, 21.7], [5.65, 0.431, 23.657], [2.954, 7.635, 17.485], [5.648, 7.436, 23.656], [9.64, 0.358, 20.048], [1.713, 0.348, 19.853], [4.625, 7.06, 16.749], [0.395, 3.932, 23.648], [9.526, 7.432, 22.175], [1.768, 7.684, 19.248], [9.872, 7.458, 20.018], [4.736, 2.028, 17.86], [3.172, 0.719, 18.403], [8.068, 0.151, 18.413], [6.944, 9.178, 23.282], [6.801, 0.511, 19.908], [3.162, 2.183, 21.896], [5.69, 9.177, 21.698], [9.524, 3.932, 22.174], [0.396, 0.431, 23.649], [7.247, 8.828, 18.773], [8.412, 9.181, 21.888], [4.501, 3.904, 20.087], [7.887, 1.421, 14.803], [4.274, 7.435, 22.186], [9.77, 9.486, 17.618], [8.091, 7.43, 23.705], [2.836, 3.932, 23.708], [7.076, 4.061, 19.836], [5.648, 3.934, 23.657], [10.022, 3.9, 19.854], [8.089, 3.932, 23.7], [1.686, 9.181, 23.282], [2.316, 5.477, 18.203], [0.394, 7.432, 23.649], [7.58, 2.274, 18.203], [2.201, 2.693, 18.913], [5.652, 5.516, 19.464], [0.452, 0.654, 15.491], [0.486, 2.051, 19.629], [0.438, 5.676, 21.692], [9.955, 5.589, 17.89], [1.688, 5.68, 23.281], [6.943, 5.682, 23.282], [4.795, 7.36, 19.974], [4.375, 0.577, 20.058], [7.774, 3.93, 16.268], [9.525, 0.433, 22.176], [3.159, 9.184, 21.896], [2.835, 0.432, 23.711], [3.16, 5.684, 21.895], [0.434, 2.18, 21.694], [8.091, 0.43, 23.704], [4.276, 0.433, 22.187], [6.853, 0.203, 16.879], [6.704, 2.09, 16.232], [0.516, 9.199, 19.604], [5.539, 9.26, 19.57], [4.276, 3.934, 22.185], [1.764, 7.416, 15.958], [3.263, 3.805, 17.472], [5.062, 4.592, 17.693], [0.436, 9.177, 21.694], [8.408, 2.181, 21.888], [1.688, 2.181, 23.28], [2.834, 7.432, 23.709], [0.636, 5.862, 19.426], [1.297, 5.642, 14.781], [0.858, 10.011, 9.771], [4.064, 9.389, 18.13], [6.718, 10.277, 13.19], [9.164, 1.224, 10.45], [8.617, 3.124, 13.625], [5.485, 3.11, 14.938], [5.904, 5.583, 15.729], [6.308, 6.35, 11.285], [4.041, 3.644, 13.301], [7.178, 5.92, 18.116], [3.083, 4.52, 15.535], [1.686, 9.937, 17.518], [10.256, 1.456, 17.795], [8.702, 7.489, 17.924], [9.568, 10.322, 14.072]]}, "structure_after_r2SCAN": {"cell_angstrom": [10.5, 10.5, 29.0], "elements": "O O Si O O O O O O O Si O O O Si Si O O Si Si O O Si Si O O Si O Si Si O Si Si Si Si Si O Si Si O Si O Si O O O O O Si O O O O O O Si O O O O O O O Si O O Si O O O O O O Hf Hf Hf O O O Hf O O O O O Hf O O O Hf Hf Hf O O O Hf O O O O O Hf O O O O O O O Hf O O O O Hf O Hf O O Hf Hf O O O Hf O O O O O Hf O Hf Hf Hf Hf O Hf O O O Hf O Hf La O O Na Na La O La O La O O O O Na Na", "tags": "1010001011010010111101101000001110001111111110101111000010000010000101112211222121112211111212222121121221212212111112122111222222211112111222211111111111111111", "positions_angstrom": [[8.7, 8.961, 10.16], [10.096, 2.97, 6.213], [1.328, 9.641, 11.284], [10.276, 7.886, 8.336], [8.275, 9.634, 7.692], [0.673, 5.413, 7.454], [7.727, 5.322, 13.179], [6.567, 9.819, 5.548], [1.25, 6.308, 9.898], [0.804, 0.353, 12.214], [7.968, 6.648, 6.562], [4.861, 6.11, 13.33], [10.433, 0.871, 7.757], [6.603, 4.826, 8.554], [4.978, 6.859, 11.918], [10.237, 1.318, 6.202], [10.512, 2.715, 11.899], [0.326, 3.397, 15.071], [6.203, 1.796, 10.733], [2.325, 5.578, 10.882], [8.426, 7.992, 5.706], [2.742, 2.072, 11.383], [1.333, 1.911, 12.201], [3.906, 7.888, 8.112], [3.678, 6.507, 11.009], [9.047, 0.356, 5.578], [1.273, 0.52, 8.588], [5.052, 3.951, 6.732], [8.095, 9.594, 6.08], [8.754, 8.41, 8.644], [5.34, 0.313, 10.615], [4.442, 9.471, 10.838], [3.163, 2.693, 9.896], [2.573, 0.771, 6.048], [4.541, 2.48, 7.183], [5.128, 10.182, 6.213], [2.925, 9.648, 11.426], [0.262, 0.129, 16.587], [9.232, 8.228, 11.57], [8.472, 8.79, 12.82], [7.726, 5.734, 11.629], [2.07, 2.157, 13.651], [1.321, 2.146, 15.111], [2.837, 4.264, 10.046], [1.926, 5.193, 12.401], [2.347, 10.496, 7.484], [5.063, 2.882, 11.086], [4.578, 6.407, 7.963], [7.805, 3.843, 9.218], [7.163, 2.332, 9.38], [5.138, 8.515, 11.97], [8.025, 4.382, 10.732], [7.896, 7.128, 8.131], [5.435, 1.147, 6.895], [3.135, 2.264, 6.387], [9.962, 4.317, 7.175], [7.368, 1.548, 11.801], [4.354, 2.448, 8.789], [2.32, 7.533, 7.873], [6.473, 6.124, 6.204], [8.878, 5.3, 6.452], [1.109, 0.936, 5.368], [4.235, 8.641, 9.489], [0.96, 6.769, 8.348], [9.624, 3.639, 8.622], [4.681, 8.892, 7.098], [5.628, 5.337, 7.355], [1.87, 1.917, 9.147], [3.78, 10.468, 5.289], [9.007, 6.654, 11.265], [2.482, 1.978, 16.216], [0.39, 8.399, 11.694], [5.63, 5.716, 21.211], [6.884, 2.214, 22.792], [8.449, 4.3, 17.76], [5.924, 2.418, 19.119], [8.353, 5.718, 21.397], [5.63, 2.215, 21.21], [5.592, 0.466, 23.167], [3.164, 7.498, 17.426], [5.591, 7.471, 23.166], [9.606, 0.356, 19.549], [1.674, 0.353, 19.476], [4.83, 6.549, 17.064], [0.338, 3.967, 23.158], [9.469, 7.467, 21.685], [1.766, 7.679, 18.925], [9.836, 7.483, 19.51], [4.725, 1.879, 17.453], [3.126, 0.66, 17.987], [8.023, 0.157, 17.938], [6.887, 9.213, 22.792], [6.756, 0.56, 19.426], [3.105, 2.217, 21.406], [5.633, 9.212, 21.208], [9.467, 3.967, 21.684], [0.338, 0.466, 23.159], [7.246, 8.827, 18.354], [8.354, 9.216, 21.398], [4.465, 3.987, 19.507], [7.961, 1.446, 14.538], [4.217, 7.469, 21.696], [9.665, 9.511, 17.039], [8.034, 7.465, 23.215], [2.779, 3.967, 23.218], [7.113, 4.106, 19.383], [5.591, 3.969, 23.167], [10.017, 3.934, 19.354], [8.032, 3.967, 23.21], [1.63, 9.216, 22.792], [2.366, 5.394, 17.937], [0.337, 7.466, 23.159], [7.642, 2.281, 17.772], [2.236, 2.648, 18.558], [5.691, 5.606, 18.869], [0.534, 0.656, 15.08], [0.49, 2.049, 19.168], [0.381, 5.711, 21.202], [10.075, 5.613, 17.342], [1.631, 5.714, 22.791], [6.886, 5.717, 22.792], [4.688, 7.42, 19.542], [4.322, 0.531, 19.617], [7.922, 3.934, 15.816], [9.468, 0.468, 21.686], [3.102, 9.219, 21.406], [2.778, 0.467, 23.221], [3.103, 5.718, 21.405], [0.377, 2.215, 21.204], [8.034, 0.465, 23.214], [4.219, 0.468, 21.697], [6.757, 0.218, 16.45], [6.686, 2.146, 15.882], [0.478, 9.217, 19.138], [5.538, 9.306, 19.126], [4.219, 3.969, 21.695], [2.145, 7.418, 15.793], [3.451, 3.729, 17.231], [5.462, 4.14, 17.218], [0.38, 9.212, 21.204], [8.351, 2.216, 21.398], [1.632, 2.216, 22.79], [2.777, 7.467, 23.219], [0.631, 5.87, 18.987], [1.314, 5.64, 14.874], [0.922, 9.993, 9.749], [4.086, 9.349, 17.642], [6.754, 10.194, 13.086], [9.156, 1.218, 10.243], [8.664, 3.152, 13.361], [5.658, 3.19, 14.468], [6.124, 5.519, 15.373], [6.333, 6.388, 11.145], [4.003, 3.717, 13.058], [7.337, 5.928, 17.65], [3.19, 4.455, 15.349], [1.574, 9.924, 17.2], [10.254, 1.485, 17.339], [8.728, 7.527, 17.43], [9.495, 10.377, 13.793]]}, "run_times": ["melt and quench of 2 cells with the learned potential PET-MAD, 64 runs (160 atoms): 2,275 to 6,032 s each on 4 vCPUs (AMD EPYC, Intel Xeon).", "r²SCAN relaxation, 125 runs (160 atoms): 146 to 963 s each on 16 vCPUs (AMD EPYC, Intel Xeon).", "HSE06 single point, 4 runs (160 atoms): 442 to 851 s each on 16 vCPUs (AMD EPYC, Intel Xeon)."]}